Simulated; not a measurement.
{"film": "amorphous In–Ga–Zn oxide (In:Ga:Zn = 1:4:1)", "defect": "one or two trapped holes", "series": "Trapped holes in amorphous In–Ga–Zn oxide (In:Ga:Zn = 1:4:1), from site to site", "method": "Plane-wave PAW DFT in our DFT code, at the one k-point (¼, ¼, ¼) and at the film's own fixed lattice. r²SCAN found the structures, with the middle of a smooth cutoff at 330 eV in the searches and then at 540 eV. HSE06, DD-PBE0 and HISS are single points at those structures, at 510 eV. DD-PBE0 has 1/ε∞ = 0.294 of exact exchange, by the film's calculated ε∞, and HISS is a double range-separated hybrid. An even number of electrons was relaxed without spin, and then tested for a lower magnetic state in r²SCAN, but not in the hybrids. \"HSE06, relaxed\" is no single point, but has each structure converged again in HSE06. At each charge DFT relaxed starting structures about the site. Where a first round of those gave a form of the wanted sort, with an even number of electrons, a learned potential proposed more. The lowest form of that sort was taken, which needn't be the lowest in the cell. Where hops were searched, it then settled, step by step, into any lower minimum that it reaches with its charge kept, either over less than 0.2 eV or, if that minimum is no hop away, by a way no higher than its lowest hop. The film wasn't annealed about it. No atom comes or goes, and charge 0 is the perfect film. At +2 two O are bonded, as a peroxide. The first starts lay within about 3.5 Å of the chosen O, and were followed wherever they relaxed to. At +1 one hole is trapped, within 4.2 Å of the chosen O, and may lie on other atoms. A single hole counts as trapped if two atoms have at least 0.45 of its spin in r²SCAN, by Hirshfeld's moments. r²SCAN tends to spread a hole, and to distort the film too little about it. It may find none where a hybrid would, and the hybrids' single points may bind one too weakly. That, or a missed form, would make the correlation energy U too low. So a hole was also relaxed in HSE06 directly, with the metals pushed back from one O near the defect, and the spin set there. It began from r²SCAN's lowest minimum, or from the form with no hole, and r²SCAN's starts may include its result. In \"HSE06, relaxed\", levels and comparisons between sites take the lower of the two forms, unless that hole went over 4.2 Å away. Where it's over 0.1 eV the lower, those comparisons leave out the other methods' values that involve this charge, as a film's means always do. They leave out those values in every method where HSE06's hole didn't stay at the defect, and r²SCAN's lies over 0.2 eV above one that spread or went elsewhere. A formation energy has the Fermi level at the same method's conduction edge and has Kumagai and Oba's correction for a charge's images. A level (q/q′) is the Fermi level at which those charges' lowest forms tie. Unless they say otherwise, levels are counted from the same method's conduction edge in the perfect cell, with its atoms at rest, so a positive one is in the band. The valence edge is that cell's highest filled level, and a level under it means that the holes would rather be in the band. Two charges' forms may lie at different places, and what is calculated from both then includes the energy of that move. The edges are from a 2×2×2 mesh through Γ. Electrons that spread over more than a quarter of the atoms are the band's, and give no value. Atoms' charges and spins, lengths and harmonic wavenumbers are r²SCAN's, the last with all but the defect's own atoms held. A free energy adds the ideal gases, those atoms' modes and an O₂'s spin states, less the chosen O's three modes for each O of the film that those atoms include or replace, and no other change in the film's vibrations or edges. To see whether the glass itself had relaxed, each of r²SCAN's forms was undone and relaxed, which can miss a gain. A form one hop away wasn't, and may include one. It's the end of a hop that was recorded, and others may end lower. In, Ga and Zn count as bonded to O, F or N within 2.65, 2.35 and 2.5 Å, and to Cl within 0.35 more. Two anions are bonded within 2.1 Å, or 2.3 with Cl. A metal's count of O leaves out an added O₂. Its bond to O is broken or made if it passes that length by 0.15 Å on both sides. Coordinates are in Å from the middle of the defect's anions, or from the O that has most of a lone hole, as are a form's distances to the chosen site and to other forms. The film's change leaves out any atom that is added or taken out, with its bonds.", "film's_making": "The film is modelled by 8 cubic, periodic and stoichiometric cells of 174 atoms, with no surface and no hydrogen of their own. A learned potential cooled each from a melt, at 10 K/ps from 1,900 to 700 K, at no pressure. r²SCAN relaxed the cells to zero pressure, though a cube keeps a shear stress of about 1 GPa, and aged them: it put a vacancy (neutral, and +2) or a proton at each O, or a hydride beside each metal atom, relaxed, undid that and relaxed again, and kept any form that was over 0.04 eV lower with no O–O or metal–metal bond. A wider search can still find lower ones. A sputtered or ALD film isn't made so, and its structure may differ.", "known_errors": "At 30 sites of ten such defects in three compositions, r²SCAN's search was repeated with up to twice the starts and other random shakes. Of their 55 forms, 51 kept their energy within 0.05 eV. The other four differed by 0.3 to 0.5 eV (20 to 35% of r²SCAN's mean gap), two each way, so a search can miss a lower form. In cells four times as large, relaxed again in r²SCAN at the lower cutoff and with no new search, 55 formation energies moved by 0.13 eV, and 39 levels by 0.12 (root mean squares; both about 9% of that gap). Those of charged added O, of two holes and of two trapped electrons moved by up to 0.5. One lone hole spread further there. At the same structures, 16 r²SCAN levels differed in VASP by 0.04 eV, and 47 formation energies by 0.08 (root mean squares; 3 and 6% of that gap). From each method's conduction edge, 27 two-electron levels of added O, and of N, F or Cl in an O's place, lay on average 0.60 eV higher in r²SCAN than in the RPA with G₀W₀'s edge, and 0.42 higher in HSE06 (20 and 14% of G₀W₀'s gap). DD-PBE0's and HISS's differed from the RPA's by 2 and 4% of it (root mean squares).", "lab_check": "No energy or level of this defect in an amorphous film was compared with a measurement, so those and their trends with composition are unchecked. We found no sound measured energy of a peroxide of In, Ga or Zn. In crystals, the enthalpies of making Li₂O₂, SrO₂ and BaO₂ from their metals' oxides and O₂ were compared with measured ones, at 298 K and with r²SCAN's harmonic modes. HSE06's were too high by 0.29 eV for each added O (a root mean square; 49% of their size), which misses our bar of 0.2 eV, DD-PBE0's by 49%, HISS's by 41% and r²SCAN's by 27%. HSE06's changes between metals were off by 17% of the measured changes, within our bar of 50%. In crystalline β-Ga₂O₃ a spin resonance is put down to a hole that traps itself on one O, though that is disputed. r²SCAN's search found none there, which is a miss. HSE06's direct relaxation was added after that, and so doesn't count, but traps one, with its level 0.14 eV (3% of the gap) over the valence edge. HSE06's gap of amorphous InGaZnO₄ is 21% under measured ones, and DD-PBE0's and HISS's are 8 to 9% over.", "cell": {"atoms": "In12 Ga48 Zn12 O102", "side_Å": 12.87, "film's_density_g/cm³": 5.53}, "site": "cell 4, site 169, an O that was chosen for having the largest share of its cell's highest filled level in r²SCAN", "that_O_in_the_perfect_film": {"its_metals_(and_how_many_O_each_has)": "Ga at 1.82 Å (5 O), Ga at 1.91 Å (5 O), In at 2.10 Å (6 O)", "Bader_charge_e": -1.3, "electron's_potential_energy_over_the_mean_at_O_eV": 0.61, "atoms_within_3.5_Å_of_it_xyz": "O 0.00 0.00 0.00; Ga 1.61 0.79 -0.27; Ga -1.25 1.27 0.69; In -0.48 -2.04 0.07; O 0.11 1.19 2.20; O 0.82 2.22 -1.21; O -2.01 1.36 -1.11; O -0.02 -2.14 -1.99; O 2.49 -0.23 -1.63; O -1.27 -1.66 2.14; Ga -0.73 2.11 -2.18; O -2.60 -1.78 -0.19; Ga -0.54 -0.28 3.11; O 1.38 -2.62 1.14; O 2.99 -0.55 0.94; O -2.62 0.63 1.74; Ga 1.56 -1.52 -2.64; O -1.10 3.15 1.00"}, "cell's_gap_eV": {"r²SCAN": 1.89, "HSE06": 3.02, "DD-PBE0": 4.16, "HISS": 3.99, "HSE06, relaxed": 3.07}, "calculated_static_permittivity_in_the_correction": 11.9, "charges": [{"charge": "+2", "starting_structures": "57, of which 3 shared their charge with a band, or had no bond to hold it", "it_is": "a peroxide ion", "bonds": ["O–O at 1.487 Å"], "its_anions": [{"atom": "O", "its_metals_(and_how_many_O_each_has)": "Ga at 1.86 Å (4 O)", "Bader_charge_e": -0.69}, {"atom": "O", "its_metals_(and_how_many_O_each_has)": "Ga at 1.99 Å (5 O), Zn at 2.00 Å (4 O)", "Bader_charge_e": -0.72}], "from_the_chosen_site_Å": 3.89, "film's_change": {"furthest_move": "O by 1.08 Å", "move_over_0.5_Å": "4 O, 3 Zn and 2 Ga", "bonds_broken": "5 Ga–O and 3 Zn–O", "bonds_made": "2 Ga–O and 3 Zn–O"}, "atoms_within_3.5_Å_xyz": "O -0.43 -0.60 0.03; O 0.43 0.60 -0.03; Zn -0.63 1.60 1.34; Ga 0.57 -2.16 -0.17; Ga 2.00 0.85 -1.24; O -1.54 0.85 -2.24; O 2.35 -2.00 0.23; O 0.88 -2.31 -2.01; O -2.40 0.87 1.98; Ga -2.66 -0.54 -1.85; O 2.06 -0.17 2.65; O 3.30 0.83 0.22; Ga 3.11 -0.68 1.23; O 1.29 0.95 -3.02; O -1.81 2.90 0.30; Ga -1.84 2.50 -1.46; O -3.45 -0.17 -0.26", "its_own_atoms'_wavenumbers_cm⁻¹": [882, 545, 465, 264, 203, 173], "formation_energy_eV": {"r²SCAN": 3.49, "HSE06": 3.91, "DD-PBE0": 4.87, "HISS": 4.7, "HSE06, relaxed": 3.93}, "of_which_the_images'_correction_in_r²SCAN_eV": 0.48}, {"charge": "+1", "starting_structures": "11, of which 5 spread the hole over many atoms", "atoms_with_at_least_0.1_of_the_hole's_spin": [{"atom": "O", "its_metals_(and_how_many_O_each_has)": "Ga at 1.88 Å (5 O), Ga at 1.97 Å (5 O), In at 2.22 Å (6 O)", "Bader_charge_e": -0.98, "spin": 0.53}, {"atom": "O", "its_metals_(and_how_many_O_each_has)": "Ga at 1.88 Å (4 O), Ga at 1.88 Å (5 O), Ga at 2.12 Å (5 O)", "Bader_charge_e": -1.15, "spin": 0.3, "from_the_first_Å": 2.2}], "from_the_chosen_site_Å": 0.21, "film's_change": {"furthest_move": "O by 0.22 Å"}, "atoms_within_3.5_Å_xyz": "O 0.00 0.00 0.00; Ga 1.66 0.77 -0.46; Ga -1.42 1.29 0.47; O 0.10 1.06 1.93; In -0.54 -2.15 -0.09; O 0.79 2.12 -1.42; O -2.01 1.22 -1.34; O -1.33 -1.73 1.93; O -0.08 -2.00 -2.13; Ga -0.60 -0.39 2.92; O 2.92 -0.58 0.71; O 2.46 -0.27 -1.83; O 1.32 -2.67 0.95; O -2.66 0.58 1.58; O -2.64 -1.82 -0.39; Ga -0.75 2.05 -2.41; O -1.13 3.09 0.79", "formation_energy_eV": {"r²SCAN": 1.98, "HSE06": 2.44, "DD-PBE0": 2.97, "HISS": 3.05, "HSE06, relaxed": 2.45}, "of_which_the_images'_correction_in_r²SCAN_eV": 0.14, "the_hole_as_it_relaxed_in_HSE06_directly,_with_that_method's_lengths_and_spins": {"atoms_with_at_least_0.1_of_the_hole's_spin": [{"atom": "O", "its_metals_(and_how_many_O_each_has)": "Ga at 1.88 Å (5 O), Ga at 1.97 Å (5 O), In at 2.26 Å (6 O)", "spin": 0.58}, {"atom": "O", "its_metals_(and_how_many_O_each_has)": "Ga at 1.88 Å (4 O), Ga at 1.89 Å (5 O), Ga at 2.11 Å (5 O)", "spin": 0.32, "from_the_first_Å": 2.14}], "from_the_chosen_site_Å": 0.27, "from_the_other_charges'_forms_Å": {"+2": 3.8}, "film's_change": {"furthest_move": "O by 0.27 Å"}, "formation_energy_eV": {"HSE06, relaxed": 2.45}}}], "between_the_charges'_forms_in_r²SCAN_Å": {"+2 and +1": 3.8}, "levels_from_the_conduction_edge_eV": {"(+2/0)": {"r²SCAN": -1.75, "HSE06": -1.95, "DD-PBE0": -2.44, "HISS": -2.35, "HSE06, relaxed": -1.96}, "(+2/+1)": {"r²SCAN": -1.51, "HSE06": -1.47, "DD-PBE0": -1.9, "HISS": -1.65, "HSE06, relaxed": -1.48}, "(+1/0)": {"r²SCAN": -1.98, "HSE06": -2.44, "DD-PBE0": -2.97, "HISS": -3.05, "HSE06, relaxed": -2.45}}, "those_levels_over_the_valence_edge_eV": {"(+2/0)": {"r²SCAN": 0.14, "HSE06": 1.07, "DD-PBE0": 1.73, "HISS": 1.64, "HSE06, relaxed": 1.1}, "(+2/+1)": {"r²SCAN": 0.37, "HSE06": 1.56, "DD-PBE0": 2.26, "HISS": 2.34, "HSE06, relaxed": 1.59}, "(+1/0)": {"r²SCAN": -0.09, "HSE06": 0.58, "DD-PBE0": 1.19, "HISS": 0.94, "HSE06, relaxed": 0.62}}, "correlation_energy_U,_the_second_electron's_level_less_the_first's_eV": {"r²SCAN": -0.47, "HSE06": -0.97, "DD-PBE0": -1.07, "HISS": -1.4, "HSE06, relaxed": -0.97}, "notes": ["At charge +2, the film doesn't go back once the defect is undone, but in r²SCAN stays 0.07 eV over where it began.", "In r²SCAN the level (+1/0) is under the valence edge, so that charge's holes would rather be in the band."], "note_on_the_runs": "A run of rough relaxations has up to four, with the time of all and the steps of the longest.", "run_times": ["rough r²SCAN relaxations of a search, in our DFT code, 35 runs (174 atoms): 109 to 1,403 s each on 4 vCPUs (AMD EPYC, Intel Xeon).", "relaxations with a learned potential, and not DFT (174 atoms): 7 s on one shared H100.", "r²SCAN relaxation and single point, in our DFT code, 3 runs (174 atoms): 174 to 806 s each on 8 vCPUs (AMD EPYC, Intel Xeon).", "single points in HSE06, DD-PBE0, HISS, with the search for lower states, in our DFT code, 2 runs (174 atoms): 42 to 111 s each on one H100.", "HSE06 relaxation and single point, in our DFT code, 3 runs (174 atoms): 33 to 66 s each on one H100.", "r²SCAN force constants by finite differences, in our DFT code, 2 runs (174 atoms): 262 to 344 s each on 8 vCPUs (AMD EPYC).", "r²SCAN relaxation and single point, in our DFT code (174 atoms): 13 s on one H200.", "rough r²SCAN relaxations of a search, in our DFT code (174 atoms): 8 s on one H200.", "single points in HSE06, DD-PBE0, HISS, with the search for lower states, in our DFT code (174 atoms): 36 s on one H200.", "HSE06 relaxation and single point, in our DFT code (174 atoms): 19 s on one H200.", "single points in r²SCAN, HSE06, DD-PBE0, HISS, with the search for lower states, in our DFT code (174 atoms): 114 s on one H200.", "single points in HSE06, with the search for lower states, in our DFT code (174 atoms): 37 s on one H200."]}